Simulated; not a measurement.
{"formula": "Zn2TaN3", "space_group": "Cmc2_1", "property": "orbital make-up of the electronic states", "method": {"name": "r²SCAN, with Löwdin's projections of the states", "program": "our DFT code", "known_error": "In our tests on 61 crystals, our DFT code and VASP agreed within 0.05 eV on a centre and 1 point on a share nine times in ten, but another choice of orbitals often changes a share by 10 to 60% of itself, and typically moves a centre by 0.1 eV, or by 0.3 for an early metal's d and 0.7 for a metal's p."}, "notes": ["Our DFT code projects the states on free atoms' orbitals, made orthogonal by Löwdin's method, and our own script averages over energy, so counts and shares are approximate.", "A shell's centre is the mean energy of the middle 80% of its filled states, over all its element's atoms, and its marks are the means around their 10% and 90% points. Its count includes its share of the bonds, so a formally empty shell has one too.", "What a shell has below the lowest energy that is counted, as in the 2s bands of N, O and F, is left out, so its count can be short.", "In our tests against measurement (in arXiv:1505.05245 and arXiv:2007.11150), r²SCAN put the d states of Zn and Cd 1.6 to 3.2 eV too high.", "Energies are from the valence-band top, and states are counted down to −12 eV, or −17 for Zn 3d. A shell may have gaps between its marks, so its centre is a mean and needn't be a level. Weight in a distant band can pull a mark far out, and the centre too.", "The shares of the highest filled and the lowest empty state are means over any states that are degenerate with them. Those within 0.3 eV can differ, since a flatter band nearby can outweigh that state.", "The rest of the states lies in shells that aren't named, such as most elements' outer s, or in no orbital, as between the atoms. Most metals' empty p shells aren't projected on, so their neighbours' counts and shares take in part of that weight.", "These states are calculated without spin–orbit coupling, which would split Ta 5d.", "The remaining notes are on the crystal's structure and ground state.", "The gap in r²SCAN is typically 20 to 30% too narrow, by our tests."], "values": {"filled_shells": {"Zn 3d": {"electrons_per_atom": 10.0, "centre_eV": -5.37, "lower_mark_eV": -6.0, "upper_mark_eV": -3.5}, "Ta 5d": {"electrons_per_atom": 2.8, "centre_eV": -3.39, "lower_mark_eV": -5.7, "upper_mark_eV": -1.2}, "N 2p": {"electrons_per_atom": 4.5, "centre_eV": -2.71, "lower_mark_eV": -5.7, "upper_mark_eV": -0.6}}, "shares_within_0.3_eV_of_the_valence_band_top_percent": {"N 2p": 78, "Zn 3d": 12, "Ta 5d": 4, "the rest": 5}, "shares_within_0.3_eV_of_the_conduction_band_bottom_percent": {"Ta 5d": 60, "N 2p": 12, "the rest": 27}, "shares_of_the_highest_filled_state_percent": {"N 2p": 80, "Zn 3d": 13, "Ta 5d": 4, "the rest": 4}, "shares_of_the_lowest_empty_state_percent": {"Ta 5d": 67, "N 2p": 9, "the rest": 23}}, "structure": {"cell": {"a": 9.797, "b": 5.733, "c": 5.377}, "sites": [["Zn", "8b", 0.172, 0.1617, 0], ["Ta", "4a", 0, 0.3299, 0.4903], ["N", "4a", 0, 0.3462, 0.8588], ["N", "8b", 0.1596, 0.1699, 0.3776]], "relaxed_in": "r²SCAN", "starting_structure": "a calculated one from the Materials Project"}, "ground_state": {"method": "r²SCAN", "program": "our DFT code", "energy_above_hull_meV_per_atom": 0, "magnetic_order": "none"}, "run_times": {"this_property": ["Our DFT code, r²SCAN single point with density of states (12 atoms, 5×5×5 k-mesh, 11×11×11 k-mesh for the density of states): 29 s on 16 vCPUs (AMD EPYC)."]}}